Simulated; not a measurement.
{"formula": "MgNiSn3", "space_group": "C2/m", "property": "orbital make-up of the electronic states", "method": {"name": "r²SCAN, with Löwdin's projections of the states", "program": "our DFT code", "known_error": "In our tests on 61 crystals, our DFT code and VASP agreed within 0.05 eV on a centre and 1 point on a share nine times in ten, but another choice of orbitals often changes a share by 10 to 60% of itself, and typically moves a centre by 0.1 eV, or by 0.3 for an early metal's d and 0.7 for a metal's p."}, "notes": ["Our DFT code projects the states on free atoms' orbitals, made orthogonal by Löwdin's method, and our own script averages over energy, so counts and shares are approximate.", "A shell's centre is the mean energy of the middle 80% of its filled states, over all its element's atoms, and its marks are the means around their 10% and 90% points. Its count includes its share of the bonds, so a formally empty shell has one too.", "Energies are from the Fermi level, and states are counted down to −12 eV, or −17 for Sn 5s and Sn 5p. A shell may have gaps between its marks, so its centre is a mean and needn't be a level. Weight in a distant band can pull a mark far out, and the centre too.", "Densities of states are of both spins, and are converged to about 5%, except beside narrow peaks and in dips. Those at the Fermi level are averaged over about 0.1 eV, so beside a steep edge they take in its tail.", "The rest of the states lies in shells that aren't named, such as most elements' outer s, or in no orbital, as between the atoms. Most metals' empty p shells aren't projected on, so their neighbours' counts and shares take in part of that weight.", "These states are calculated without spin–orbit coupling, which would split Sn 5p.", "The remaining notes are on the crystal's structure and ground state.", "r²SCAN puts grey tin, the reference for Sn, about 0.1 eV per atom too far below white tin, the metal (against the real difference in Mehl et al., arXiv:2010.07168). So a metal's formation energy can be about 0.1 eV too high for each Sn atom, as our fit to measured intermetallics also finds, with a wide scatter. That changes its energy above the hull only where elemental Sn is a competing phase."], "structure": {"cell": {"a": 20.782, "b": 3.463, "c": 6.336, "beta": 103.03}, "sites": [["Mg", "4i", 0.0835, 0, 0.125], ["Ni", "4i", 0.3465, 0, 0.0941], ["Sn", "4i", 0.1417, 0, 0.599], ["Sn", "4i", 0.2261, 0, 0.1839], ["Sn", "4i", 0.4767, 0, 0.2602]], "relaxed_in": "r²SCAN", "starting_structure": "a calculated one from the Alexandria database"}, "values": {"filled_shells": {"Ni 3d": {"electrons_per_atom": 9.0, "centre_eV": -2.13, "lower_mark_eV": -3.3, "upper_mark_eV": -1.2}, "Sn 5s": {"electrons_per_atom": 1.7, "centre_eV": -7.09, "lower_mark_eV": -10.0, "upper_mark_eV": -2.2}, "Sn 5p": {"electrons_per_atom": 2.7, "centre_eV": -3.21, "lower_mark_eV": -7.8, "upper_mark_eV": -0.7}}, "states_at_the_fermi_level_per_eV_per_atom": 0.37, "mean_states_per_eV_per_atom_in_ranges_from_the_fermi_level": {"−1.5 to 0 eV": 0.54, "−0.3 to 0 eV": 0.34, "0 to 0.3 eV": 0.46, "0 to 1.5 eV": 0.43}, "shares_at_the_fermi_level_percent": {"Sn 5p": 57, "Ni 3d": 18, "Sn 5s": 11, "the rest": 13}, "states_at_the_fermi_level_per_eV_per_atom_of_its_element": {"Ni 3d": 0.34, "Sn 5s": 0.071, "Sn 5p": 0.36}}, "ground_state": {"method": "r²SCAN", "program": "our DFT code", "energy_above_hull_meV_per_atom": 144, "magnetic_order": "none"}, "notes_on_the_results": {"notes": ["Within 1.5 eV of the Fermi level the density of states, per eV and atom and averaged over about 0.1 eV, is highest (0.90) at −1.45 eV. Within 1.5 eV of the Fermi level it is lowest (0.33) at −0.15 eV.", "The remaining notes are on the crystal's structure and ground state.", "The crystal's relaxation began in space group P-1 with 10 atoms in the primitive cell, and ended within 0.03 Å of the higher symmetry of space group C2/m."]}, "run_times": {"this_property": ["Our DFT code, r²SCAN single point with density of states (10 atoms, 240 k-points, 1,463-point k-mesh for the density of states): 1.7 min on 16 vCPUs (Intel Xeon)."]}}